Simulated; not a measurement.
{"formula": "V6IrGa", "space_group": "Pm-3", "property": "Bader charges", "method": {"name": "r²SCAN, with Bader's analysis of the density", "program": "our DFT code", "known_error": "In our tests on over 100 crystals, our DFT code's and VASP's mean charges of an element differed by 0.01 e in the median, and by about 0.3 e at most, in perchlorates, where our DFT code's match a calculation with all the electrons."}, "notes": ["A Bader charge is not an oxidation state: in a salt it's usually smaller, and in an alloy it also counts how the atoms share the space.", "Our own script averages the atoms' charges, and gives any maximum of the density on a bond between two like atoms of a non-metal or metalloid to those atoms.", "Electrons between the atoms, as in an electride, count as an atom's unless the density has a maximum there.", "The values leave out spin–orbit coupling."], "values": {"mean_charges_e": {"V": 0.6, "Ir": -2.45, "Ga": -1.15}, "mean_basin_volumes_Å3": {"V": 11.3, "Ir": 22.5, "Ga": 17.1}}, "structure": {"cell": {"a": 4.751}, "sites": [["V", "6f", 0.2468, 0, 0.5], ["Ir", "1a", 0, 0, 0], ["Ga", "1b", 0.5, 0.5, 0.5]], "relaxed_in": "r²SCAN", "starting_structure": "a calculated one from the Open Quantum Materials Database"}, "ground_state": {"method": "r²SCAN", "program": "our DFT code", "energy_above_hull_meV_per_atom": 12, "magnetic_order": "none"}, "run_times": {"this_property": ["Our DFT code, r²SCAN single point with Bader charges (8 atoms, 864 k-points): 20 s on 4 vCPUs (AMD EPYC)."]}}